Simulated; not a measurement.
{"step": "(Cp)* → CHCHCHCHCH*", "abbreviations": {"Cp": "cyclopentadienyl, C5H5"}, "face": "CoSi(100)", "about": "Part of a network of reactions for the thermal atomic layer deposition of CoSi on itself. The slab was cut from the crystal at rev-vdW-DF2's lattice (a = 4.419 Å), and is 7.5 Å thick, with its lowest 50% of atoms held and Co and Si outermost. In rev-vdW-DF2 it had the lowest surface energy, by only 1 to 3%, of 29 endings of 6 low-index faces that aren't polar, each in its smallest cell, at chemical potentials midway between those of the film's equilibria with its two neighbouring solids. In rev-vdW-DF2's tests of this slab with Cl, CO and an adatom, a finer k-mesh than the energies' moved an energy of adsorption by up to 0.008 eV (0.5%), a wider cell (where the site was the same) by 0.005 eV (0.3%), and more held layers by 0.01 eV (0.7%), where the percentages are of those energies' mean size. The clean slab has no moment in rev-vdW-DF2, but r²SCAN+rVV10 has a magnetic state that is 20 meV an atom lower, which isn't used.", "method": "Plane-wave PAW DFT in our DFT code. rev-vdW-DF2 made the structures and vibrations, from starts that learned potentials proposed, and r²SCAN+rVV10, optB88-vdW and RPBE are single points on those structures. optB88-vdW is close kin to rev-vdW-DF2, so their agreement shows little, and RPBE has no dispersion, so it binds large fragments too weakly. A star marks what is adsorbed. Each fragment is alone in its cell on a clean face, where a film that grows is crowded and rough. Energies are electronic, with no zero-point energy unless they say so. The slab is Co48Si48, with its lowest 48 atoms held, in a cell of 1.17 nm² by 22.5 Å, with a dipole correction. Its k-mesh is 2×2 shifted for structures and 3×3 for energies, which are extrapolated from a Gaussian smearing of 0.2 eV. Each energy had a search for lower electronic states. rev-vdW-DF2's also tested for a magnet, and the other methods have spin only where it found one. Wavenumbers are with the slab held still, so by the reduced mass the stretch of a bond to one of its atoms is too low, by up to about half where that atom is much the lighter. Reactants and products are each at their lowest found, and apart, from runs that aren't among those timed here. Atoms count as bonded within 1.22 times the sum of their covalent radii plus 0.1 Å, and hollows of different stacking aren't told apart.", "search": "The learned potential PET-MAD began 18 scans and 40 guesses with the bonds half made, and refined the lowest, which it also tried at 24 other places. Another learned potential climbed from 32 copies of the lowest tops. DFT tried 4 of the lowest paths, and a lower one may exist. Moves between sites and conformers are taken to be faster than the step. One calculator jumped between all these structures, which is the likely cause of any warning on its trajectory's energy.", "known_errors": ["Against 15 barriers of small molecules on Ru, Rh, Ir and NiAl, derived from measurements (three are those of functionals that match molecular beams, one of them RPBE), the mean absolute error was 0.41 eV (46% of the mean size) in rev-vdW-DF2, 0.50 (55%) in r²SCAN+rVV10, 0.35 (39%) in optB88-vdW and 0.16 (18%) in RPBE. On average rev-vdW-DF2 put the 7 from the gas 0.56 eV (77%) too low, the 5 splittings on the surface 0.29 eV (31%) too low and the 3 recombinations 0.28 eV (22%) too high. In rev-vdW-DF2, 29 differences between them of over 0.2 eV (0.87 on average) were 58% off, and 86% had the right sign. So rev-vdW-DF2 missed our pass mark (0.2 eV and 25%, with differences under 50% off and 85% right in sign). RPBE met it. Trends between faces are barely tested. No measured case had a halogen, a precursor or a large ligand, or was on Mo or a silicide.", "A random 162 steps were searched again on PET-MAD alone, about three times as hard and from another seed. In rev-vdW-DF2 its top was over 0.1 eV lower (about 14% of a typical barrier) in 24, and that much higher in 11. Only 10 of the lower ones were converged saddles that lead to the products, and those were at most 0.5 eV lower.", "As a test of the program alone, VASP made r²SCAN+rVV10 single points on the same structures for 1099 steps of smaller fragments without spin. Its barriers differed from our DFT code's by a mean 0.004 eV (0.6% of their mean size), and by at most 0.03."], "outcome": "The top is a saddle that was converged on DFT's forces, with a negative curvature along its mode. DFT relaxations from its two sides gave the structures before and after it. Those could stop at 0.05 eV/Å, so either may be a shelf and no true minimum.", "top_above_the_reactants_eV": {"rev-vdW-DF2": 1.07, "r²SCAN+rVV10": 1.08, "optB88-vdW": 1.09, "RPBE": 1.15, "range": "0.08 eV, 7% of their mean size (0.02 eV without RPBE)"}, "reaction_energy_eV": {"rev-vdW-DF2": 0.24, "r²SCAN+rVV10": 0.14, "optB88-vdW": 0.25, "RPBE": 0.38, "range": "0.24 eV, 95% of their mean size (0.11 eV without RPBE)", "signs": "agree"}, "rates": {"about": "By transition-state theory, at kT/h over the highest in free energy of the top and the two sides, with no tunnelling, diffusion or count of equivalent paths. Where two fragments meet, a constant is per site, and is to be multiplied by both coverages. The adsorbate's atoms vibrate harmonically on a rigid slab, with imaginary modes and those under 50 cm⁻¹ raised to that, which understates the entropy of what is loosely bound.", "°C": [200, 300, 400], "forward": {"rev-vdW-DF2_zero_point_change_to_the_top_eV": -0.1, "rev-vdW-DF2_prefactor_over_the_top_at_300_°C_per_s": "4.3e+12", "log10_rate_constant_per_s": {"rev-vdW-DF2": [2.2, 4.1, 5.4], "r²SCAN+rVV10": [2.1, 4.0, 5.4], "optB88-vdW": [2.0, 3.9, 5.3], "RPBE": [1.4, 3.4, 4.8], "range": [0.8, 0.7, 0.6], "range_without_RPBE": [0.2, 0.2, 0.1]}}, "backward": {"rev-vdW-DF2_zero_point_change_to_the_top_eV": -0.05, "rev-vdW-DF2_prefactor_over_the_top_at_300_°C_per_s": "1.2e+13", "log10_rate_constant_per_s": {"rev-vdW-DF2": [4.6, 6.1, 7.2], "r²SCAN+rVV10": [3.5, 5.2, 6.4], "optB88-vdW": [4.6, 6.1, 7.2], "RPBE": [5.3, 6.7, 7.7], "range": [1.8, 1.5, 1.3], "range_without_RPBE": [1.1, 0.9, 0.8]}}}, "in_rev-vdW-DF2": {"apart": {"(Cp)*": "C to 1 Si; C to 1 Co (×2)", "CHCHCHCHCH*": "C to 1 Co and 1 Si (×2); C to 1 Co"}, "along_the_path": {"before": {"eV_against_the_top_on_the_structures_mesh": -0.93, "parting_C7–C9_Å": 1.5, "bonded": "C to 1 Co (×2); C to 1 Si"}, "top": {"eV_against_the_top_on_the_structures_mesh": 0.0, "parting_C7–C9_Å": 2.3, "bonded": "C to 1 Co; C to 1 Co and 1 Si (×2)"}, "after": {"eV_against_the_top_on_the_structures_mesh": -0.08, "parting_C7–C9_Å": 2.73, "bonded": "C to 1 Co; C to 1 Co and 1 Si (×2)"}}, "at_the_top": {"bonds_to_the_slab_Å": {"C1–Co(s)": [2.17], "C7–Co(s)": [1.94], "C7–Si(s)": [2.16], "C9–Si(s)": [1.92], "C9–Co(s)": [2.05]}, "own_bonds_Å": {"C1–C3": 1.45, "C3–C5": 1.36, "C5–C7": 1.46, "C1–C9": 1.42}, "bader_charge_e": -1.01, "bader_charges_e": {"C1": -0.09, "C3": -0.01, "C5": -0.03, "C7": -0.4, "C9": -0.73}, "work_function_eV": {"clean": 4.79, "with_it": 4.4}, "d_band_centre_of_the_bonded_atoms_when_clean_eV": -1.05, "largest_move_of_a_slab_atom_Å": 0.17, "wavenumbers_cm-1": "202i 114 121 199 246 313 426 512 545 579 692 729 761 800 826 900 958 998 1063 1073 1130 1179 1334 1356 1504 2980 3013 3032 3038 3076", "structure_Å": "C1 0.00 0.00 2.15; H2 -0.69 0.60 2.75; C3 1.41 0.06 2.49; H4 1.85 0.97 2.89; C5 2.14 -1.08 2.33; H6 3.22 -1.08 2.54; C7 1.58 -2.29 1.73; H8 1.13 -3.04 2.40; C9 -0.45 -1.22 1.58; H10 -1.33 -1.76 1.96; Co(s) -0.65 0.16 0.09; Si(s) 0.32 -1.99 0.00; Co(s) 2.41 -2.91 0.09"}}, "run_times": ["a search for a fragment's poses with the learned potential PET-MAD (106 atoms): 849 s on 16 vCPUs (AMD EPYC).", "a search for a step's saddles with the learned potential PET-MAD (106 atoms): 1,090 s on 16 vCPUs (AMD EPYC).", "rev-vdW-DF2 search for a saddle and its ends in our DFT code, with the learned potential PET-MAD choosing the steps, 2 runs (106 atoms): 637 to 1,069 s each on 16 vCPUs (AMD EPYC).", "rev-vdW-DF2 relaxation of a slab in our DFT code (96 atoms): 26 s on 16 vCPUs (AMD EPYC).", "rev-vdW-DF2 single point on a slab in our DFT code, with a search for lower electronic states, 3 runs (96 to 106 atoms): 20 to 573 s each on 16 vCPUs (AMD EPYC).", "r²SCAN+rVV10 single point on a slab in our DFT code, with a search for lower electronic states, 2 runs (96 to 106 atoms): 140 to 236 s each on 16 vCPUs (AMD EPYC).", "optB88-vdW single point on a slab in our DFT code, with a search for lower electronic states, 2 runs (96 to 106 atoms): 38 to 65 s each on 16 vCPUs (AMD EPYC).", "RPBE single point on a slab in our DFT code, with a search for lower electronic states, 2 runs (96 to 106 atoms): 33 to 45 s each on 16 vCPUs (AMD EPYC).", "searches for saddles and their ends with a learned potential, and not DFT (106 atoms): 17 s on one shared H100.", "rev-vdW-DF2 force constants of an adsorbate by finite differences in our DFT code, 2 runs (106 atoms): 551 to 671 s each on 16 vCPUs (AMD EPYC)."]}